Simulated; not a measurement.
{"formula": "Zr4AgAuC2", "space_group": "Amm2", "property": "orbital make-up of the electronic states", "method": {"name": "r²SCAN, with Löwdin's projections of the states", "program": "our DFT code", "known_error": "In our tests on 61 crystals, our DFT code and VASP agreed within 0.05 eV on a centre and 1 point on a share nine times in ten, but another choice of orbitals often changes a share by 10 to 60% of itself, and typically moves a centre by 0.1 eV, or by 0.3 for an early metal's d and 0.7 for a metal's p."}, "notes": ["Our DFT code projects the states on free atoms' orbitals, made orthogonal by Löwdin's method, and our own script averages over energy, so counts and shares are approximate.", "A shell's centre is the mean energy of the middle 80% of its filled states, over all its element's atoms, and its marks are the means around their 10% and 90% points. Its count includes its share of the bonds, so a formally empty shell has one too.", "Energies are from the Fermi level, and states are counted down to −12 eV, or −17 for Zr 4d and C 2p. A shell may have gaps between its marks, so its centre is a mean and needn't be a level. Weight in a distant band can pull a mark far out, and the centre too.", "Densities of states are of both spins, and are converged to about 5%, except beside narrow peaks and in dips. Those at the Fermi level are averaged over about 0.1 eV, so beside a steep edge they take in its tail.", "The rest of the states lies in shells that aren't named, such as most elements' outer s, or in no orbital, as between the atoms. Most metals' empty p shells aren't projected on, so their neighbours' counts and shares take in part of that weight.", "These states are calculated without spin–orbit coupling, which would split Au 5d."], "structure": {"cell": {"a": 4.699, "b": 3.279, "c": 17.376}, "sites": [["Zr", "2a", 0, 0, 0], ["Zr", "2a", 0, 0, 0.1835], ["Zr", "2b", 0.5, 0, 0.3929], ["Zr", "2b", 0.5, 0, 0.5779], ["Ag", "2a", 0, 0, 0.8326], ["Au", "2b", 0.5, 0, 0.7457], ["C", "2a", 0, 0, 0.5922], ["C", "2b", 0.5, 0, 0.9843]], "relaxed_in": "r²SCAN", "starting_structure": "a calculated one from the Open Quantum Materials Database"}, "values": {"filled_shells": {"Zr 4d": {"electrons_per_atom": 2.9, "centre_eV": -2.45, "lower_mark_eV": null, "upper_mark_eV": -0.3}, "Ag 4d": {"electrons_per_atom": 9.7, "centre_eV": -5.1, "lower_mark_eV": -6.0, "upper_mark_eV": -3.9}, "Au 5d": {"electrons_per_atom": 9.6, "centre_eV": -4.79, "lower_mark_eV": -5.9, "upper_mark_eV": -3.5}, "C 2p": {"electrons_per_atom": 3.3, "centre_eV": -3.08, "lower_mark_eV": -4.5, "upper_mark_eV": -2.1}}, "states_at_the_fermi_level_per_eV_per_atom": 0.62, "mean_states_per_eV_per_atom_in_ranges_from_the_fermi_level": {"−1.5 to 0 eV": 0.51, "−0.3 to 0 eV": 0.61, "0 to 0.3 eV": 0.47, "0 to 1.5 eV": 0.47}, "shares_at_the_fermi_level_percent": {"Zr 4d": 73, "C 2p": 5, "Au 5d": 2, "Ag 4d": 1, "the rest": 20}, "states_at_the_fermi_level_per_eV_per_atom_of_its_element": {"Zr 4d": 0.89, "Ag 4d": 0.052, "Au 5d": 0.088, "C 2p": 0.12}}, "ground_state": {"method": "r²SCAN", "program": "our DFT code", "energy_above_hull_meV_per_atom": 17, "magnetic_order": "none"}, "notes_on_the_results": {"notes": ["Part of Zr 4d lies far down, among the s bands, which pull its lower mark down to −7.0 eV, so that isn't given as a value.", "Within 1.5 eV of the Fermi level the density of states, per eV and atom and averaged over about 0.1 eV, is highest (0.79) at −0.50 eV. It stays above half of that from −0.93 to +0.58 eV. Within 1.5 eV of the Fermi level it is lowest (0.16) at −1.35 eV."]}, "run_times": {"this_property": ["Our DFT code, r²SCAN single point with density of states (8 atoms, 968 k-points, 5,600-point k-mesh for the density of states): 70 s on 16 vCPUs (AMD EPYC)."]}}